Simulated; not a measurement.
{"formula": "SrTiSiO5", "space_group": "C2/c", "property": "infrared spectrum", "method": {"name": "r²SCAN, from the harmonic vibrations at Γ and the Born charges", "program": "dft", "known_error": "In our tests of r²SCAN on 200 measured infrared and Raman lines of 41 crystals, half of the frequencies were within 1.6% and nine in ten within 7%, soft ones worst, but no intensity was compared with a measurement."}, "notes": ["By symmetry, the optical modes are 9Ag + 12Bg, seen in Raman spectra alone; and 11Au + 13Bu, seen in infrared spectra alone.", "Only a few kinds of bond are examined in naming a mode's motion, so it may also stretch others.", "The lines are at their harmonic, transverse frequencies. Stability away from Γ wasn't calculated. Intensities are areas, averaged over directions and for a mole of the formula as it's written. A relative one has the largest as 100, and is null where symmetry forbids the line. Brackets give the direction of the field that is absorbed. Only the main shares of the kinetic energy are given.", "The remaining notes are on the crystal's structure and ground state.", "In a wide-gap oxide of Ti, V, Nb, Ta, Mo or W, the gap in r²SCAN is typically 0 to 15% below the measured edge of absorption, by our tests."], "caution": "Some of these results are doubtful; see the notes after them.", "values": {"infrared_active_lines": 24, "strongest_line_cm-1": 73, "its_intensity_km_per_mol": 2688, "total_intensity_km_per_mol": 11902, "highest_polar_longitudinal_frequency_cm-1": 983, "lines": [{"frequency_cm-1": 71, "symmetry": "Bg", "relative_intensity": null, "raman_active": true, "kinetic_energy": "Sr 91%"}, {"frequency_cm-1": 73, "symmetry": "Bu (⊥ b)", "relative_intensity": 100, "raman_active": false, "kinetic_energy": "Ti 72%, O 22%", "motion": "stretches Ti–O"}, {"frequency_cm-1": 83, "symmetry": "Bu (⊥ b)", "relative_intensity": 1, "raman_active": false, "kinetic_energy": "Sr 57%, Ti 21%, O 19%"}, {"frequency_cm-1": 120, "symmetry": "Bg", "relative_intensity": null, "raman_active": true, "kinetic_energy": "O 77%, Si 15%", "motion": "shifts SiO₄ groups"}, {"frequency_cm-1": 156, "symmetry": "Ag", "relative_intensity": null, "raman_active": true, "kinetic_energy": "Sr 73%, O 21%"}, {"frequency_cm-1": 173, "symmetry": "Bu (⊥ b)", "relative_intensity": 12, "raman_active": false, "kinetic_energy": "Sr 50%, O 39%"}, {"frequency_cm-1": 173, "symmetry": "Au (∥ b)", "relative_intensity": 2, "raman_active": false, "kinetic_energy": "Ti 56%, O 21%, Sr 18%"}, {"frequency_cm-1": 174, "symmetry": "Bg", "relative_intensity": null, "raman_active": true, "kinetic_energy": "Sr 88%"}, {"frequency_cm-1": 206, "symmetry": "Bu (⊥ b)", "relative_intensity": 21, "raman_active": false, "kinetic_energy": "Ti 48%, O 46%"}, {"frequency_cm-1": 232, "symmetry": "Au (∥ b)", "relative_intensity": 1, "raman_active": false, "kinetic_energy": "O 58%, Sr 29%"}, {"frequency_cm-1": 241, "symmetry": "Bg", "relative_intensity": null, "raman_active": true, "kinetic_energy": "O 89%", "motion": "turns SiO₄ groups"}, {"frequency_cm-1": 255, "symmetry": "Bu (⊥ b)", "relative_intensity": 8, "raman_active": false, "kinetic_energy": "O 77%"}, {"frequency_cm-1": 262, "symmetry": "Ag", "relative_intensity": null, "raman_active": true, "kinetic_energy": "O 64%, Sr 25%"}, {"frequency_cm-1": 267, "symmetry": "Bu (⊥ b)", "relative_intensity": 36, "raman_active": false, "kinetic_energy": "Ti 68%, O 25%"}, {"frequency_cm-1": 280, "symmetry": "Bu (⊥ b)", "relative_intensity": 8, "raman_active": false, "kinetic_energy": "O 75%, Ti 17%"}, {"frequency_cm-1": 281, "symmetry": "Au (∥ b)", "relative_intensity": 25, "raman_active": false, "kinetic_energy": "O 56%, Ti 32%"}, {"frequency_cm-1": 309, "symmetry": "Bg", "relative_intensity": null, "raman_active": true, "kinetic_energy": "O 88%", "motion": "turns SiO₄ groups"}, {"frequency_cm-1": 309, "symmetry": "Ag", "relative_intensity": null, "raman_active": true, "kinetic_energy": "O 86%"}, {"frequency_cm-1": 323, "symmetry": "Au (∥ b)", "relative_intensity": 22, "raman_active": false, "kinetic_energy": "O 51%, Ti 47%"}, {"frequency_cm-1": 326, "symmetry": "Bg", "relative_intensity": null, "raman_active": true, "kinetic_energy": "O 63%, Si 33%", "motion": "shifts SiO₄ groups"}, {"frequency_cm-1": 344, "symmetry": "Au (∥ b)", "relative_intensity": 5, "raman_active": false, "kinetic_energy": "O 53%, Ti 38%"}, {"frequency_cm-1": 346, "symmetry": "Bg", "relative_intensity": null, "raman_active": true, "kinetic_energy": "O 91%"}, {"frequency_cm-1": 349, "symmetry": "Bu (⊥ b)", "relative_intensity": 0, "raman_active": false, "kinetic_energy": "O 88%", "motion": "turns SiO₄ groups"}, {"frequency_cm-1": 381, "symmetry": "Ag", "relative_intensity": null, "raman_active": true, "kinetic_energy": "O 99%", "motion": "bends SiO₄ groups"}, {"frequency_cm-1": 413, "symmetry": "Au (∥ b)", "relative_intensity": 5, "raman_active": false, "kinetic_energy": "O 86%", "motion": "bends SiO₄ groups"}, {"frequency_cm-1": 418, "symmetry": "Ag", "relative_intensity": null, "raman_active": true, "kinetic_energy": "O 97%", "motion": "bends SiO₄ groups"}, {"frequency_cm-1": 442, "symmetry": "Bu (⊥ b)", "relative_intensity": 62, "raman_active": false, "kinetic_energy": "O 83%", "motion": "stretches Ti–O"}, {"frequency_cm-1": 462, "symmetry": "Au (∥ b)", "relative_intensity": 0, "raman_active": false, "kinetic_energy": "O 94%", "motion": "bends SiO₄ groups"}, {"frequency_cm-1": 477, "symmetry": "Ag", "relative_intensity": null, "raman_active": true, "kinetic_energy": "O 96%"}, {"frequency_cm-1": 482, "symmetry": "Bu (⊥ b)", "relative_intensity": 2, "raman_active": false, "kinetic_energy": "O 72%, Si 25%", "motion": "bends SiO₄ groups"}, {"frequency_cm-1": 521, "symmetry": "Au (∥ b)", "relative_intensity": 0, "raman_active": false, "kinetic_energy": "O 68%, Si 24%", "motion": "bends SiO₄ groups"}, {"frequency_cm-1": 533, "symmetry": "Bg", "relative_intensity": null, "raman_active": true, "kinetic_energy": "O 83%, Si 17%", "motion": "bends SiO₄ groups"}, {"frequency_cm-1": 541, "symmetry": "Bg", "relative_intensity": null, "raman_active": true, "kinetic_energy": "O 77%, Si 22%", "motion": "bends SiO₄ groups"}, {"frequency_cm-1": 541, "symmetry": "Bu (⊥ b)", "relative_intensity": 2, "raman_active": false, "kinetic_energy": "O 74%, Si 19%", "motion": "bends SiO₄ groups"}, {"frequency_cm-1": 559, "symmetry": "Ag", "relative_intensity": null, "raman_active": true, "kinetic_energy": "O 79%, Si 21%", "motion": "bends SiO₄ groups"}, {"frequency_cm-1": 593, "symmetry": "Au (∥ b)", "relative_intensity": 5, "raman_active": false, "kinetic_energy": "Ti 70%, O 29%", "motion": "stretches Ti–O"}, {"frequency_cm-1": 750, "symmetry": "Bg", "relative_intensity": null, "raman_active": true, "kinetic_energy": "O 83%, Si 17%", "motion": "stretches Ti–O"}, {"frequency_cm-1": 821, "symmetry": "Bu (⊥ b)", "relative_intensity": 50, "raman_active": false, "kinetic_energy": "O 56%, Si 43%", "motion": "stretches Si–O antisymmetrically"}, {"frequency_cm-1": 840, "symmetry": "Bg", "relative_intensity": null, "raman_active": true, "kinetic_energy": "O 58%, Si 42%", "motion": "stretches Si–O antisymmetrically"}, {"frequency_cm-1": 845, "symmetry": "Au (∥ b)", "relative_intensity": 34, "raman_active": false, "kinetic_energy": "O 68%, Si 30%", "motion": "stretches Si–O"}, {"frequency_cm-1": 852, "symmetry": "Bu (⊥ b)", "relative_intensity": 26, "raman_active": false, "kinetic_energy": "O 58%, Si 41%", "motion": "stretches Si–O antisymmetrically"}, {"frequency_cm-1": 858, "symmetry": "Ag", "relative_intensity": null, "raman_active": true, "kinetic_energy": "O 64%, Si 36%", "motion": "stretches Si–O antisymmetrically"}, {"frequency_cm-1": 861, "symmetry": "Au (∥ b)", "relative_intensity": 14, "raman_active": false, "kinetic_energy": "O 83%, Si 16%", "motion": "stretches Si–O"}, {"frequency_cm-1": 879, "symmetry": "Ag", "relative_intensity": null, "raman_active": true, "kinetic_energy": "O 94%", "motion": "stretches Si–O"}, {"frequency_cm-1": 966, "symmetry": "Bg", "relative_intensity": null, "raman_active": true, "kinetic_energy": "O 73%, Si 27%", "motion": "stretches Si–O antisymmetrically"}]}, "structure": {"cell": {"a": 6.701, "b": 8.917, "c": 7.115, "beta": 113.64}, "sites": [["Sr", "4e", 0, 0.3314, 0.25], ["Ti", "4a", 0, 0, 0], ["Si", "4e", 0, 0.6858, 0.25], ["O", "4e", 0, 0.0611, 0.25], ["O", "8f", 0.0929, 0.2091, 0.6133], ["O", "8f", 0.1892, 0.4262, 0.9047]], "relaxed_in": "r²SCAN", "starting_structure": "a calculated one from the Alexandria database"}, "ground_state": {"method": "r²SCAN", "program": "dft", "energy_above_hull_meV_per_atom": 4, "magnetic_order": "none"}, "notes_on_the_results": {"notes": ["The Born charges, as means over directions and each element's atoms, are 2.50 for Sr, 6.22 for Ti, 3.71 for Si and −2.49 for O. A line's dipole needn't follow from the mean Born charges, since their principal values run from 4.41 to 8.80 for Ti and from −6.88 to −1.11 for O.", "The polar mode at 73 cm⁻¹ is so soft that a small error in the forces would move it far."]}, "run_times": {"this_property": ["r²SCAN DFPT Γ-point phonons, permittivity and Born charges with their ground state (16 atoms, 48 k-points, further k-points of its own for the field's response): 31 s on 16 vCPUs (AMD EPYC).", "r²SCAN DFPT Γ-point phonons with their ground state (16 atoms, 192 k-points): 63 s on 16 vCPUs (AMD EPYC).", "Together these used 25 vCPU-minutes."]}}